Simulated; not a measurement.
{"formula": "LiAg4Cl5", "space_group": "P3m1", "property": "relaxed structure and formation energy", "method": {"name": "r²SCAN+rVV10", "program": "dft"}, "notes": ["A learned potential took the relaxation's first steps, and DFT finished it. No distortion of lower symmetry was looked for, except any that an order of spins or orbitals brings, so the crystal may be unstable against one.", "The hull is built from a list of measured and predicted phases of these elements, in the same method. Most of those were relaxed by a learned potential and then loosely by DFT, which in a few left the potential's cell as it was.", "In our tests the cohesive energies of 22 transition metals missed by 0.4 eV per atom on average, and a compound carries its elements' errors in proportion.", "A label such as Li1 counts that element's sites, in the structure's order.", "The formation energy is relative to bcc Li, fcc Ag and Cl₂ molecules.", "Our list of phases has no other structure of this formula, so none was compared.", "r²SCAN+rVV10 puts Cu's and Ag's filled d levels too high, so such a compound's gap is typically 1 to 2 eV too narrow, and can close."], "values": {"formation_energy_eV_per_atom": -0.883, "energy_above_hull_meV_per_atom": 80, "cohesive_energy_eV_per_atom": 2.97, "band_gap_eV": 1.41, "gap_is_direct": true, "least_direct_gap_eV": 1.41, "density_g_per_cm3": 4.2, "volume_Å3_per_atom": 24.37, "magnetic_order": "none", "dimensions_of_bonding": 3, "is_polar": true, "nearest_neighbours_Å": {"Li–Cl": 2.31, "Ag–Cl": 2.5}, "neighbours": {"Li1 and Li2": "4 Cl at 2.31 to 2.40 Å [LiCl₄ tetrahedron]", "Ag1, Ag2, Ag3, Ag4, Ag5, Ag6, Ag7 and Ag8": "4 Cl at 2.50 to 2.60 Å [AgCl₄ tetrahedron, angles 99 to 119°]", "Cl1 and Cl5": "1 Li at 2.31 Å and 3 Ag at 2.60 Å", "Cl2, Cl3, Cl4, Cl8, Cl9 and Cl10": "4 Ag at 2.50 to 2.60 Å", "Cl6 and Cl7": "3 Li at 2.40 Å and 1 Ag at 2.50 Å"}, "shortest_distances_of_other_pairs_Å": {"Li–Li": 3.96, "Ag–Ag": 3.96, "Li–Ag": 3.96}, "lowest_mixture_of_other_formulas": [{"formula": "AgCl", "space_group": "Fm-3m", "share_of_atoms": 0.8, "formation_energy_eV_per_atom": -0.673, "structure_is_from": "the Materials Project"}, {"formula": "LiCl", "space_group": "Fm-3m", "share_of_atoms": 0.2, "formation_energy_eV_per_atom": -2.126, "structure_is_from": "the Materials Project"}], "energy_above_that_mixture_meV_per_atom": 80}, "structure": {"cell": {"a": 3.957, "c": 35.94}, "sites": [["Li", "1a", 0, 0, 0], ["Li", "1a", 0, 0, 0.1889], ["Ag", "1a", 0, 0, 0.383], ["Ag", "1a", 0, 0, 0.5904], ["Ag", "1a", 0, 0, 0.7978], ["Ag", "1b", "1/3", "2/3", 0.0901], ["Ag", "1b", "1/3", "2/3", 0.279], ["Ag", "1b", "1/3", "2/3", 0.4867], ["Ag", "1b", "1/3", "2/3", 0.6941], ["Ag", "1b", "1/3", "2/3", 0.9015], ["Cl", "1a", 0, 0, 0.1247], ["Cl", "1a", 0, 0, 0.3134], ["Cl", "1a", 0, 0, 0.5208], ["Cl", "1a", 0, 0, 0.7282], ["Cl", "1a", 0, 0, 0.9358], ["Cl", "1b", "1/3", "2/3", 0.0205], ["Cl", "1b", "1/3", "2/3", 0.2094], ["Cl", "1b", "1/3", "2/3", 0.4171], ["Cl", "1b", "1/3", "2/3", 0.6245], ["Cl", "1b", "1/3", "2/3", 0.832]], "relaxed_in": "r²SCAN+rVV10", "before_relaxation": {"source": "a calculated one from the Alexandria database", "space_group": "P3m1", "cell": {"a": 4.203, "c": 34.573}, "sites": [["Li", "1a", 0, 0, 0], ["Li", "1a", 0, 0, 0.1899], ["Ag", "1a", 0, 0, 0.3867], ["Ag", "1a", 0, 0, 0.5935], ["Ag", "1a", 0, 0, 0.8002], ["Ag", "1b", "1/3", "2/3", 0.0924], ["Ag", "1b", "1/3", "2/3", 0.2823], ["Ag", "1b", "1/3", "2/3", 0.4901], ["Ag", "1b", "1/3", "2/3", 0.6968], ["Ag", "1b", "1/3", "2/3", 0.9035], ["Cl", "1a", 0, 0, 0.1209], ["Cl", "1a", 0, 0, 0.3114], ["Cl", "1a", 0, 0, 0.5185], ["Cl", "1a", 0, 0, 0.725], ["Cl", "1a", 0, 0, 0.931], ["Cl", "1b", "1/3", "2/3", 0.0175], ["Cl", "1b", "1/3", "2/3", 0.2075], ["Cl", "1b", "1/3", "2/3", 0.415], ["Cl", "1b", "1/3", "2/3", 0.6218], ["Cl", "1b", "1/3", "2/3", 0.8281]]}}, "notes_on_the_results": {"notes": ["Through its 4 Cl, each Li shares corners with 6 Li (Li–Cl–Li 111°) and 6 Ag. Through its 4 Cl, each Ag shares corners with 0 to 6 Li and 6 to 12 Ag (Ag–Cl–Ag 99 to 118°).", "No moments survive from a start with parallel spins.", "The band gap is direct, at Γ."], "on_the_method": {"known_error": "On compounds with a large volume per atom in our tests, it missed measured formation enthalpies by 0.06 eV per atom and volumes by 1.7% on average. Its competing phases and elements may have used any of our builds. Put on one zero, their energies agreed within 0.13 meV per atom in nine of ten, but about one magnetic run in fifty ended in another state."}}, "run_times": {"relaxation_and_ground_state": ["The learned potential PET-MAD, first guess at the structure, which DFT may not use (20 atoms): 10 s on 4 vCPUs (AMD EPYC).", "r²SCAN+rVV10 single point, 2 runs (20 atoms): 11 s (36 k-points, spin-polarised) and 15 s (144 k-points) on 16 vCPUs (Intel Xeon).", "r²SCAN+rVV10 relaxation (20 atoms, 36 k-points, 6 steps): 17 s on 16 vCPUs (Intel Xeon).", "r²SCAN+rVV10 single point with band energies (20 atoms, 36 k-points, bands at 26 k-points): 10 s on 16 vCPUs (Intel Xeon).", "r²SCAN+rVV10 single point with band energies (20 atoms, 36 k-points, bands at 6 k-points): 26 s on 4 vCPUs (Intel Xeon).", "Together these used 17 vCPU-minutes."]}}